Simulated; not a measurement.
{"formula": "Fe3Pt2", "space_group": "P4/mmm", "property": "phonon spectrum", "method": {"name": "harmonic phonons by finite displacements in r²SCAN", "program": "Our DFT code for the forces and phonopy 4.13 for the interpolation, with our own scripts for the force constants and sums", "known_error": "In our tests of r²SCAN, 11 of 136 crystals with a measured structure had an imaginary mode, and in 7 crystals whose lowest mode was at 20i to 73i cm⁻¹, VASP's lay within 9 cm⁻¹ of it."}, "notes": ["The force constants are from frozen waves at 12 distinct wavevectors, on a superlattice that is at least 11 Å across.", "The k-mesh stands for a supercell 44 Å across, and not the 48 or more that we aim at in a metal, to keep within our limits on one calculation's memory and time.", "The electrons are smeared by 0.15 eV, which weakens any anomaly that comes from the Fermi surface.", "The zone's boundary is listed only where a wave doubles the cell.", "The k-points can move a metal's low modes far: in our tests a denser mesh raised one by half in one metal, and made a large imaginary one real in another.", "The dispersion's lines are in the reciprocal axes of the conventional cell, and run from Γ up to the wave that doubles the primitive cell. A point with * is interpolated, which is least sure for the lowest branches, and can make a real mode imaginary.", "A negative frequency is an imaginary one.", "Wavevectors q are in the reciprocal axes of the conventional cell.", "The values leave out spin–orbit coupling.", "The remaining notes are on the crystal's structure and ground state.", "r²SCAN puts the magnetic metals Cr, Fe and Co too low in energy beside many of their compounds, so one that has been made can seem unstable, most of all where that element is among its competing phases.", "r²SCAN can give a metal moments that are too large, or that the real one lacks, and can choose the wrong order."], "caution": "Some of these results are doubtful; see the notes after them.", "values": {"has_imaginary_modes": true, "most_imaginary_frequency_cm-1": -64, "most_imaginary_at": "q = (1/4, 0, 1/2)", "highest_frequency_cm-1": 314, "optical_frequencies_at_gamma_cm-1": [46, 46, 47, 47, 67, 67, 68, 83, 108, 117, 117, 152, 154, 154, 154, 154, 171, 171, 185, 185, 235, 239, 241, 241, 254, 259, 310], "frequencies_at_zone_boundary_cm-1": {"Z": [25, 25, 25, 25, 35, 45, 59, 59, 64, 64, 95, 105, 117, 117, 152, 154, 154, 154, 154, 171, 171, 186, 186, 234, 241, 241, 246, 246, 262, 310], "X": [63, 73, 84, 85, 86, 88, 91, 92, 128, 130, 141, 147, 149, 158, 162, 162, 170, 174, 192, 199, 206, 210, 219, 223, 234, 235, 236, 253, 294, 314], "R": [64, 74, 81, 84, 86, 90, 92, 92, 125, 140, 140, 142, 146, 158, 163, 166, 170, 174, 192, 198, 206, 211, 219, 225, 231, 236, 237, 252, 294, 314], "M": [88, 92, 93, 94, 152, 152, 161, 161, 164, 164, 171, 171, 195, 195, 197, 197, 203, 205, 207, 212, 212, 219, 219, 222, 223, 236, 259, 259, 308, 308], "A": [88, 92, 93, 93, 153, 153, 159, 159, 168, 168, 169, 169, 196, 196, 197, 197, 200, 205, 212, 212, 213, 215, 219, 219, 226, 236, 259, 259, 308, 308]}, "dispersion_cm-1": {"(ζ, 0, 0)": {"ζ = 0": [0, 0, 0, 46, 46, 47, 47, 67, 67, 68, 83, 108, 117, 117, 152, 154, 154, 154, 154, 171, 171, 185, 185, 235, 239, 241, 241, 254, 259, 310], "ζ = 1/4": [-64, 36, 36, 58, 67, 68, 69, 77, 88, 119, 122, 123, 125, 146, 150, 151, 151, 158, 163, 166, 178, 192, 221, 222, 231, 236, 237, 244, 291, 294], "ζ = 1/2": [63, 73, 84, 85, 86, 88, 91, 92, 128, 130, 141, 147, 149, 158, 162, 162, 170, 174, 192, 199, 206, 210, 219, 223, 234, 235, 236, 253, 294, 314]}, "(ζ, ζ, 0)": {"ζ = 0": [0, 0, 0, 46, 46, 47, 47, 67, 67, 68, 83, 108, 117, 117, 152, 154, 154, 154, 154, 171, 171, 185, 185, 235, 239, 241, 241, 254, 259, 310], "ζ = 5/24*": [-33, 53, 54, 62, 71, 92, 93, 101, 113, 118, 119, 128, 138, 144, 144, 145, 153, 157, 163, 167, 184, 214, 221, 227, 233, 236, 243, 271, 272, 283], "ζ = 1/4": [23, 60, 73, 74, 77, 107, 109, 121, 126, 128, 129, 137, 147, 150, 154, 156, 167, 169, 171, 171, 186, 223, 226, 230, 230, 233, 247, 273, 276, 281], "ζ = 1/2": [88, 92, 93, 94, 152, 152, 161, 161, 164, 164, 171, 171, 195, 195, 197, 197, 203, 205, 207, 212, 212, 219, 219, 222, 223, 236, 259, 259, 308, 308]}, "(0, 0, ζ)": {"ζ = 0": [0, 0, 0, 46, 46, 47, 47, 67, 67, 68, 83, 108, 117, 117, 152, 154, 154, 154, 154, 171, 171, 185, 185, 235, 239, 241, 241, 254, 259, 310], "ζ = 1/4*": [13, 13, 20, 36, 36, 55, 55, 58, 66, 66, 90, 107, 117, 117, 152, 154, 154, 154, 154, 171, 171, 185, 185, 234, 241, 241, 241, 251, 261, 310], "ζ = 1/2": [25, 25, 25, 25, 35, 45, 59, 59, 64, 64, 95, 105, 117, 117, 152, 154, 154, 154, 154, 171, 171, 186, 186, 234, 241, 241, 246, 246, 262, 310]}}, "density_of_states": {"bin_width_cm-1": 20, "percent_of_modes": [0, 1, 4, 7, 9, 4, 9, 14, 10, 9, 7, 12, 5, 2, 4, 2], "percent_imaginary": 1.0}, "mean_frequency_cm-1": null, "zero_point_energy_meV_per_atom": null, "vibrational_entropy_J_per_K_mol_atoms": null, "isochoric_heat_capacity_J_per_K_mol_atoms": null}, "structure": {"cell": {"a": 2.762, "c": 17.739}, "sites": [["Fe", "1a", 0, 0, 0], ["Fe", "1d", 0.5, 0.5, 0.5], ["Fe", "2g", 0, 0, 0.2076], ["Fe", "2g", 0, 0, 0.4126], ["Pt", "2h", 0.5, 0.5, 0.1032], ["Pt", "2h", 0.5, 0.5, 0.3131]], "relaxed_in": "r²SCAN", "starting_structure": "a guess, made by putting other elements into another crystal's structure, and relaxing or resizing it with learned potentials"}, "ground_state": {"method": "r²SCAN", "program": "our DFT code", "energy_above_hull_meV_per_atom": 16, "magnetic_order": "ferromagnetic"}, "notes_on_the_results": {"notes": ["The imaginary modes weren't calculated again with more k-points, although too few can make one where the bands are steep.", "There are imaginary modes at 2 of the 12 wavevectors that were calculated. The lowest calculated mode is 64i cm⁻¹ at q = (1/4, 0, 1/2). It has 50% of its kinetic energy on Pt and 50% on Fe. Fe moves furthest. So in r²SCAN the crystal would distort at 0 K, but that functional can invent such a mode in a magnetic metal. In our test it gave a stable ferromagnet (hcp Co) a mode of about 250i cm⁻¹ in two codes, where PBEsol has a real one at 266 cm⁻¹.", "The sums over the modes don't count as values, since they need every mode to be real. With every imaginary mode, which is 1.0% of all, taken as a real one of the same size, the sums over the zone give a mean frequency of 164 cm⁻¹, a zero-point energy of 30.5 meV per atom, and at 298 K an entropy of 34.3 and a heat capacity of 23.5 J/(K·mol of atoms).", "The forces are those of its calculated ferromagnetic order at 0 K."]}, "run_times": {"this_property": ["Our DFT code, r²SCAN single point (10 atoms, 512 k-points, spin-polarised): 63 s on 4 vCPUs (Intel Xeon).", "Our DFT code, r²SCAN single point, 62 runs (spin-polarised): from 38 s (10 atoms, 512 k-points) to 17 min (40 atoms, 128 k-points) on 16 vCPUs, summing to 3.7 h.", "phonopy, phonon spectrum and thermal properties from given force constants (10 atoms): 2 s on 4 vCPUs (AMD EPYC).", "phonopy, phonon density of states from given force constants (10 atoms): 2 s on 4 vCPUs (AMD EPYC).", "phonopy, phonon dispersion from given force constants (10 atoms): 2 s on 4 vCPUs (AMD EPYC).", "Together these used 60 vCPU-hours."]}}